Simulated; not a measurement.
{"formula": "YRhGa", "space_group": "Pnma", "property": "Bader charges", "method": {"name": "r²SCAN, with Bader's analysis of the density", "program": "our DFT code", "known_error": "In our tests on over 100 crystals, our DFT code's and VASP's mean charges of an element differed by 0.01 e in the median, and by about 0.3 e at most, in perchlorates, where our DFT code's match a calculation with all the electrons."}, "notes": ["A Bader charge is not an oxidation state: in a salt it's usually smaller, and in an alloy it also counts how the atoms share the space.", "Our own script averages the atoms' charges, and gives any maximum of the density on a bond between two like atoms of a non-metal or metalloid to those atoms.", "Electrons between the atoms, as in an electride, count as an atom's unless the density has a maximum there.", "The remaining notes are on the crystal's structure and ground state.", "A crystal with this formula and space group has been made, but this one began from another, predicted structure, and needn't have the same arrangement of atoms."], "caution": "The crystal's structure or ground state is in some doubt; see the notes after the results.", "values": {"mean_charges_e": {"Y": 1.66, "Rh": -1.41, "Ga": -0.25}, "mean_basin_volumes_Å3": {"Y": 15.5, "Rh": 23.6, "Ga": 17.7}}, "structure": {"cell": {"a": 7.094, "b": 4.484, "c": 7.154}, "sites": [["Y", "4c", 0.0158, 0.25, 0.1947], ["Rh", "4c", 0.3414, 0.25, 0.9336], ["Ga", "4c", 0.1984, 0.25, 0.6039]], "relaxed_in": "r²SCAN", "starting_structure": "a calculated one from the Open Quantum Materials Database"}, "ground_state": {"method": "r²SCAN", "program": "our DFT code", "energy_above_hull_meV_per_atom": 0, "magnetic_order": "none"}, "notes_on_the_results": {"notes": ["The remaining notes are on the crystal's structure and ground state.", "Learned potentials relaxed some other structures of this formula and put them higher, and DFT didn't calculate them, so one may still be lower."]}, "run_times": {"this_property": ["Our DFT code, r²SCAN single point with Bader charges (12 atoms, 400 k-points): 13 s on 16 vCPUs (AMD EPYC)."]}}